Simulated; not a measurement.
{"formula": "SrPd2Sb", "space_group": "R-3m", "property": "electric field gradients and quadrupole couplings", "method": {"name": "r²SCAN", "program": "our DFT code", "known_error": "In our tests on 74 crystals, 83 quadrupole couplings of various elements lay typically 10% from the measured ones, and within 25% four times in five, though small ones can be far off."}, "notes": ["The gradients are for atoms at rest. Vzz is the tensor's principal value of largest size. A coupling is the size of eQVzz/h, for the isotope's tabulated quadrupole moment Q (Stone, IAEA, INDC(NDS)-0833, 2021).", "Spin–orbit coupling is left out, which can move the gradients at and beside Sb. In our tests it moved some heavy elements' by next to nothing, and Bi's in Bi₂Se₃ by over half.", "The gradient at Pd is what is left of large parts that cancel. In our repeats of gradients over 0.3 × 10²¹ V/m² that passed our other checks, our DFT code's and VASP's sizes differed by over a quarter at 3 of 36 sites of Pd and 12 of 55 of Pt."], "caution": "Some of these results are doubtful; see the notes after them.", "values": {"sites": {"Sr": {"Vzz_1e21_V_per_m2": -6.13, "asymmetry": 0.0, "isotope": "87Sr", "quadrupole_coupling_size_MHz": 45.2, "highest_NQR_line_MHz": 7.53}, "Pd": {"Vzz_1e21_V_per_m2": 9.76, "asymmetry": 0.0, "isotope": "105Pd", "quadrupole_coupling_size_MHz": 156, "highest_NQR_line_MHz": 46.7}, "Sb": {"Vzz_1e21_V_per_m2": -2.2, "asymmetry": 0.0, "Vzz_axis": "along c", "isotope": "121Sb", "quadrupole_coupling_size_MHz": 28.9, "highest_NQR_line_MHz": 8.66}}}, "structure": {"cell": {"a": 4.613, "c": 15.547}, "sites": [["Sr", "3a", 0, 0, 0], ["Pd", "6c", 0, 0, 0.1979], ["Sb", "3b", 0, 0, 0.5]], "relaxed_in": "r²SCAN", "starting_structure": "a calculated one from the Alexandria database"}, "ground_state": {"method": "r²SCAN", "program": "our DFT code", "energy_above_hull_meV_per_atom": 50, "magnetic_order": "none"}, "notes_on_the_results": {"notes": ["At Sb, a coarser mesh of k-points changes the gradient by 5%.", "By Löwdin's projections, Sb's p orbital along the axis of Vzz holds 1.31 electrons, and the two across it 1.18 each on average. These counts move charge from anions to cations, so they compare only between sites with like neighbours, and to about 0.03 electron. In our tests an imbalance of under 0.2 electron followed the gradient poorly.", "At Sr and Pd, a coarser mesh of k-points may change the gradient by up to a quarter, or by 0.04 × 10²¹ V/m² where it is small.", "The remaining notes are on the crystal's structure and ground state.", "The crystal lies 50 meV per atom above another structure of this formula, one built by analogy with a form of SrPd₂Ge, in space group Pna2_1."]}, "run_times": {"this_property": ["Our DFT code, r²SCAN single point with electric field gradients, 2 runs (4 atoms): 6 s (5,324 k-points) and 12 s (12,096 k-points) on 16 vCPUs (AMD EPYC).", "Our DFT code, r²SCAN single point (4 atoms, 2,560 k-points): 20 s on 4 vCPUs (Intel Xeon).", "Together these used 6.1 vCPU-minutes."]}}